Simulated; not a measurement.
{"formula": "Cs2Sb3O(PO4)3", "space_group": "P-1", "property": "orbital make-up of the electronic states", "method": {"name": "r²SCAN, with Löwdin's projections of the states", "program": "our DFT code", "known_error": "In our tests on 61 crystals, our DFT code and VASP agreed within 0.05 eV on a centre and 1 point on a share nine times in ten, but another choice of orbitals often changes a share by 10 to 60% of itself, and typically moves a centre by 0.1 eV, or by 0.3 for an early metal's d and 0.7 for a metal's p."}, "notes": ["Our DFT code projects the states on free atoms' orbitals, made orthogonal by Löwdin's method, and our own script averages over energy, so counts and shares are approximate.", "A shell's centre is the mean energy of the middle 80% of its filled states, over all its element's atoms, and its marks are the means around their 10% and 90% points. Its count includes its share of the bonds, so a formally empty shell has one too.", "What a shell has below the lowest energy that is counted, as in the 2s bands of N, O and F, is left out, so its count can be short.", "Energies are from the valence-band top, and states are counted down to −12 eV, or −17 for Cs 5p and Sb 5s. A shell may have gaps between its marks, so its centre is a mean and needn't be a level. Weight in a distant band can pull a mark far out, and the centre too.", "The shares of the highest filled and the lowest empty state are means over any states that are degenerate with them. Those within 0.3 eV can differ, since a flatter band nearby can outweigh that state.", "The rest of the states lies in shells that aren't named, such as most elements' outer s, or in no orbital, as between the atoms. Most metals' empty p shells aren't projected on, so their neighbours' counts and shares take in part of that weight.", "The empty d shell of Cs isn't projected on, so the other atoms' shares take in part of that weight.", "These states are calculated without spin–orbit coupling, which would split Cs 5p and Sb 5p.", "The remaining notes are on the crystal's structure and ground state.", "The gap in r²SCAN is typically 20 to 30% too narrow, by our tests."], "values": {"filled_shells": {"Cs 5p": {"electrons_per_atom": 6.0, "centre_eV": -6.56, "lower_mark_eV": -7.0, "upper_mark_eV": -5.4}, "Sb 5s": {"electrons_per_atom": 1.6, "centre_eV": -5.87, "lower_mark_eV": -10.1, "upper_mark_eV": -0.4}, "Sb 5p": {"electrons_per_atom": 1.5, "centre_eV": -3.96, "lower_mark_eV": -7.3, "upper_mark_eV": -0.7}, "P 3p": {"electrons_per_atom": 1.1, "centre_eV": -5.45, "lower_mark_eV": -7.6, "upper_mark_eV": -2.9}, "O 2p": {"electrons_per_atom": 5.0, "centre_eV": -3.26, "lower_mark_eV": -7.2, "upper_mark_eV": -1.0}}, "shares_within_0.3_eV_of_the_valence_band_top_percent": {"O 2p": 63, "Sb 5s": 20, "Sb 5p": 13, "P 3p": 1, "the rest": 3}, "shares_within_0.3_eV_of_the_conduction_band_bottom_percent": {"Sb 5p": 64, "O 2p": 15, "P 3p": 1, "Sb 5s": 1, "the rest": 19}, "shares_of_the_highest_filled_state_percent": {"O 2p": 62, "Sb 5s": 20, "Sb 5p": 14, "the rest": 3}, "shares_of_the_lowest_empty_state_percent": {"Sb 5p": 64, "O 2p": 15, "P 3p": 1, "Sb 5s": 1, "the rest": 18}}, "structure": {"cell": {"a": 7.362, "b": 9.693, "c": 11.698, "alpha": 98.72, "beta": 105.05, "gamma": 109.04}, "sites": [["Cs", "2i", 0.0213, 0.1328, 0.2084], ["Cs", "2i", 0.3687, 0.6242, 0.5828], ["Sb", "2i", 0.0715, 0.4047, 0.8105], ["Sb", "2i", 0.3723, 0.1243, 0.6326], ["Sb", "2i", 0.4902, 0.7339, 0.9571], ["P", "2i", 0.0232, 0.2163, 0.5406], ["P", "2i", 0.3317, 0.5321, 0.1659], ["P", "2i", 0.3928, 0.9531, 0.1454], ["O", "2i", 0.0107, 0.3534, 0.6237], ["O", "2i", 0.0937, 0.1192, 0.6267], ["O", "2i", 0.1693, 0.535, 0.23], ["O", "2i", 0.1821, 0.2711, 0.4804], ["O", "2i", 0.193, 0.8765, 0.5479], ["O", "2i", 0.2457, 0.8886, 0.2095], ["O", "2i", 0.2469, 0.6104, 0.8159], ["O", "2i", 0.2675, 0.5621, 0.0398], ["O", "2i", 0.3329, 0.8695, 0.0092], ["O", "2i", 0.3493, 0.3797, 0.1606], ["O", "2i", 0.3947, 0.0532, 0.7867], ["O", "2i", 0.4295, 0.1218, 0.1533], ["O", "2i", 0.4612, 0.3428, 0.7514]], "relaxed_in": "r²SCAN", "starting_structure": "a measured one from the Crystallography Open Database"}, "ground_state": {"method": "r²SCAN", "program": "our DFT code", "energy_above_hull_meV_per_atom": 0, "magnetic_order": "none"}, "notes_on_the_results": {"notes": ["The highest energy at which Cs 5p holds most of the states is −6.32 eV, with no empty range between that and the next filled states."]}, "run_times": {"this_property": ["Our DFT code, r²SCAN single point with density of states (42 atoms, 36 k-points, 315-point k-mesh for the density of states): 4.2 min on 16 vCPUs (AMD EPYC)."]}}